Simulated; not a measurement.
{"formula": "Sc4Mn2Zn3C3", "space_group": "C2/c", "property": "Bader charges", "method": {"name": "r²SCAN, with Bader's analysis of the density", "program": "our DFT code", "known_error": "In our tests on over 100 crystals, our DFT code's and VASP's mean charges of an element differed by 0.01 e in the median, and by about 0.3 e at most, in perchlorates, where our DFT code's match a calculation with all the electrons."}, "notes": ["A Bader charge is not an oxidation state: in a salt it's usually smaller, and in an alloy it also counts how the atoms share the space.", "Our own script averages the atoms' charges, and gives any maximum of the density on a bond between two like atoms of a non-metal or metalloid to those atoms.", "Electrons between the atoms, as in an electride, count as an atom's unless the density has a maximum there.", "The remaining notes are on the crystal's structure and ground state.", "r²SCAN can give a metal moments that are too large, or that the real one lacks, and can choose the wrong order."], "structure": {"cell": {"a": 9.545, "b": 5.532, "c": 13.7, "beta": 103.7}, "sites": [["Sc", "8f", 0.1164, 0.0757, 0.096], ["Sc", "8f", 0.2136, 0.0868, 0.404], ["Mn", "8f", 0.0642, 0.4125, 0.9318], ["Zn", "4e", 0, 0.8406, 0.25], ["Zn", "8f", 0.1293, 0.4529, 0.248], ["C", "4c", 0.25, 0.25, 0], ["C", "8f", 0.0796, 0.2612, 0.4999]], "relaxed_in": "r²SCAN", "starting_structure": "a calculated one from the Open Quantum Materials Database"}, "values": {"mean_charges_e": {"Sc": 1.62, "Mn": 0.74, "Zn": -0.76, "C": -1.89}, "mean_basin_volumes_Å3": {"Sc": 10.7, "Mn": 11.9, "Zn": 22.2, "C": 14.2}}, "ground_state": {"method": "r²SCAN", "program": "our DFT code", "energy_above_hull_meV_per_atom": 70, "magnetic_order": "antiferromagnetic"}, "run_times": {"this_property": ["Our DFT code, r²SCAN single point with Bader charges (24 atoms, 300 k-points, spin-polarised): 5.2 min on 16 vCPUs (Intel Xeon)."]}}